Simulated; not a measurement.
{"formula": "MnPt5", "space_group": "C2/m", "property": "surface energy and work function", "of": {"face": "(0 1 0)", "terminations": ["MnPt, with 2 Pt at 1.39 Å beneath it as cut", "2 Pt, with 2 Pt at 1.42 Å beneath it as cut"]}, "method": {"name": "r²SCAN on a slab", "program": "dft", "known_error": "In our r²SCAN tests on four faces of Fe and Ni, work functions were 0.25 to 1.0 eV too low, and Fe's mean surface energy matched measurement; other magnets' are untested."}, "notes": ["The slab was started in the crystal's magnetic order, and no other was tried at the face.", "The surface stress is rough: in our test on one face of a metal, it went from 0.8 to 1.9 N/m with the mesh and the thickness.", "The moments are sizes, for each element's outermost atoms, however deep those lie. Each is within a sphere whose radius is about 0.4 of its atom's shortest bond, so a change in that bond at the face changes the value by that alone.", "The cut breaks 32.4 Pt–Pt (2.77 to 2.81 Å) and 23.1 Mn–Pt (2.76 to 2.81 Å) bonds per nm², for the two new faces together.", "The slab's two sides differ, so its energy and stress are their means, and any pair of numbers is in the order of the terminations.", "The slab is bare and stoichiometric. A learned potential (PET-OMat) chose its cut and starting positions, from which r²SCAN relaxed it, with its middle held. A reconstruction may have been missed, and no other thickness was tried.", "The values leave out spin–orbit coupling.", "The remaining notes are on the crystal's structure and ground state.", "A non-collinear magnetic order, of which none was calculated, may be lower.", "r²SCAN can give a metal moments that are too large, or that the real one lacks, and can choose the wrong order."], "caution": "The crystal's structure or ground state is in some doubt; see the notes after the results.", "values": {"mean_surface_energy_J_per_m2": 2.0, "work_function_eV": [4.43, 5.39], "mean_tensile_surface_stress_averaged_over_directions_N_per_m": 1.1, "outer_atoms_move_out_from_slab_middle_A": [{"Mn": -0.09, "Pt": -0.16}, {"Pt": -0.17}], "moment_within_spheres_of_topmost_atoms_μB": [{"Mn": 4.22}, {"Mn": 4.04}], "their_moment_within_spheres_in_the_crystal_μB": [{"Mn": 4.09}, {"Mn": 4.09}]}, "structure": {"cell": {"a": 4.793, "b": 8.395, "c": 4.792, "beta": 109.63}, "sites": [["Mn", "2a", 0, 0, 0], ["Pt", "2d", 0, 0.5, 0.5], ["Pt", "4g", 0, 0.3351, 0], ["Pt", "4h", 0, 0.1659, 0.5]], "relaxed_in": "r²SCAN", "starting_structure": "a calculated one from the Alexandria database", "slab": {"atoms": 72, "thickness_A": 12.6, "surface_cell": {"a": 9.16, "b": 9.59, "gamma": 80.1}}}, "ground_state": {"method": "r²SCAN", "program": "dft", "energy_above_hull_meV_per_atom": 42, "magnetic_order": "antiferromagnetic"}, "notes_on_the_results": {"notes": ["The remaining notes are on the crystal's structure and ground state.", "The crystal lies 42 meV per atom above another structure of this formula, one from Alexandria in space group Cmmm.", "In its magnetic order, a distortion shifts atoms by up to 0.02 Å, which is averaged out in the structure that is given."]}, "run_times": {"this_property": ["The learned potential PET-OMat, first guess at the structure, which DFT may not use (24 atoms): 10 s on 4 vCPUs (Intel Xeon).", "The learned potential PET-OMat, screening and relaxations of candidate slabs, 3 runs (at most 96 atoms): from 50 s (1 face) to 3.4 min (7 faces) on 16 vCPUs (AMD EPYC), summing to 5.3 min.", "r²SCAN relaxation in a fixed cell, 5 runs (72 atoms, spin-polarised, cell with vacuum): from 4.6 min (16 k-points, 6 steps) to 6.8 min (18 k-points, 5 steps) on 16 vCPUs (AMD EPYC), summing to 30 min.", "r²SCAN single point, 8 runs (spin-polarised): from 2.6 min (24 atoms, 612 k-points) to 9.0 min (72 atoms, 36 k-points, cell with vacuum) on 16 vCPUs (AMD EPYC), summing to 40 min.", "Together these used 20 vCPU-hours.", "These runs were for 5 cuts of its faces together."]}}